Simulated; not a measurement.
{"formula": "Sc8Sn", "space_group": "I4/mmm", "property": "orbital make-up of the electronic states", "method": {"name": "r²SCAN, with Löwdin's projections of the states", "program": "our DFT code", "known_error": "In our tests on 61 crystals, our DFT code and VASP agreed within 0.05 eV on a centre and 1 point on a share nine times in ten, but another choice of orbitals often changes a share by 10 to 60% of itself, and typically moves a centre by 0.1 eV, or by 0.3 for an early metal's d and 0.7 for a metal's p."}, "notes": ["Our DFT code projects the states on free atoms' orbitals, made orthogonal by Löwdin's method, and our own script averages over energy, so counts and shares are approximate.", "A shell's centre is the mean energy of the middle 80% of its filled states, over all its element's atoms, and its marks are the means around their 10% and 90% points. Its count includes its share of the bonds, so a formally empty shell has one too.", "Energies are from the Fermi level, and states are counted down to −17 eV. A shell may have gaps between its marks, so its centre is a mean and needn't be a level. Weight in a distant band can pull a mark far out, and the centre too.", "Densities of states are of both spins, and are converged to about 5%, except beside narrow peaks and in dips. Those at the Fermi level are averaged over about 0.1 eV, so beside a steep edge they take in its tail.", "The rest of the states lies in shells that aren't named, such as most elements' outer s, or in no orbital, as between the atoms. Most metals' empty p shells aren't projected on, so their neighbours' counts and shares take in part of that weight.", "The d shell of Sc is wide enough to take in part of the neighbours' states, so its weight in the filled states and at the Fermi level can be too high.", "These states are calculated without spin–orbit coupling, which would split Sn 5p.", "The remaining notes are on the crystal's structure and ground state.", "r²SCAN can give a metal moments that are too large, or that the real one lacks, and can choose the wrong order."], "caution": "The crystal's structure or ground state is in some doubt; see the notes after the results.", "values": {"filled_shells": {"Sc 3d": {"electrons_per_atom": 1.9, "centre_eV": -0.93, "lower_mark_eV": -2.5, "upper_mark_eV": -0.2}, "Sn 5s": {"electrons_per_atom": 1.4, "centre_eV": -7.86, "lower_mark_eV": -8.3, "upper_mark_eV": -5.3}, "Sn 5p": {"electrons_per_atom": 3.5, "centre_eV": -2.58, "lower_mark_eV": -4.1, "upper_mark_eV": -1.1}}, "states_at_the_fermi_level_per_eV_per_atom": 1.19, "mean_states_per_eV_per_atom_in_ranges_from_the_fermi_level": {"−1.5 to 0 eV": 1.07, "−0.3 to 0 eV": 1.07, "0 to 0.3 eV": 1.11, "0 to 1.5 eV": 1.43}, "shares_at_the_fermi_level_percent": {"Sc 3d": 88, "Sn 5p": 2, "the rest": 10}, "states_at_the_fermi_level_per_eV_per_atom_of_its_element": {"Sc 3d": 1.19, "Sn 5s": 0.015, "Sn 5p": 0.2}}, "structure": {"cell": {"a": 9.857, "c": 4.488}, "sites": [["Sc", "8h", 0.3401, 0.3401, 0], ["Sc", "8i", 0.329, 0, 0], ["Sn", "2a", 0, 0, 0]], "relaxed_in": "r²SCAN", "starting_structure": "a calculated one from the Alexandria database"}, "ground_state": {"method": "r²SCAN", "program": "our DFT code", "energy_above_hull_meV_per_atom": 66, "magnetic_order": "antiferromagnetic", "kind_of_order_is_decided_in_this_method": false}, "notes_on_the_results": {"notes": ["Within 1.5 eV of the Fermi level the density of states, per eV and atom and averaged over about 0.1 eV, is highest (1.81) at +1.35 eV. Within 1.5 eV of the Fermi level it is lowest (0.55) at −1.00 eV.", "The remaining notes are on the crystal's structure and ground state.", "The magnetic order is undecided, since the lowest states are too close to rank with confidence."]}, "run_times": {"this_property": ["Our DFT code, r²SCAN single point with density of states (18 atoms, 128 k-points, 735-point k-mesh for the density of states, spin-polarised): 63 s on 16 vCPUs (AMD EPYC)."]}}